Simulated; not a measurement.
{"formula": "PbCdF6", "space_group": "P-31c", "property": "relaxed structure and formation energy", "method": {"name": "r²SCAN", "program": "dft", "known_error": "On oxides and halides in our tests, it missed measured formation enthalpies by 0.07 eV per atom and volumes by 1% on average. Its competing phases and elements may have used any of our builds. Put on one zero, their energies agreed within 0.13 meV per atom in nine of ten, but about one magnetic run in fifty ended in another state."}, "notes": ["A learned potential took the relaxation's first steps, and DFT finished it. No distortion of lower symmetry was looked for, except any that an order of spins or orbitals brings, so the crystal may be unstable against one.", "The values with spin–orbit coupling rest on a further run, with no atom moved. All the others leave it out. In our tests on four compounds of Pb, formation energies lay 0.12 eV per atom below measured enthalpies on average without the coupling, and 0.03 below with it.", "The hull is built from a list of measured and predicted phases of these elements, in the same method. Most of those were relaxed by a learned potential and then loosely by DFT, which in a few left the potential's cell as it was.", "Without spin–orbit coupling, which lowers free atoms of Tl, Pb, Bi and Po, the cohesive energy is too high.", "The formation energy is relative to fcc Pb, hcp Cd and F₂ molecules.", "The gap of a halide in r²SCAN is typically 25 to 35% too narrow, by our tests."], "values": {"formation_energy_eV_per_atom": -2.242, "energy_above_hull_meV_per_atom": 0, "cohesive_energy_eV_per_atom": 3.39, "band_gap_eV": 3.07, "gap_is_direct": true, "least_direct_gap_eV": 3.07, "density_g_per_cm3": 5.81, "volume_Å3_per_atom": 15.5, "magnetic_order": "none", "formation_energy_with_spin_orbit_eV_per_atom": -2.204, "band_gap_with_spin_orbit_eV": 3.07, "least_direct_gap_with_spin_orbit_eV": 3.07, "dimensions_of_bonding": 3, "is_polar": false, "nearest_neighbours_Å": {"Pb–F": 2.08, "Cd–F": 2.22}, "neighbours": {"Pb": "6 F at 2.08 Å [PbF₆ octahedron]", "Cd": "6 F at 2.22 Å [CdF₆ octahedron]", "F": "1 Pb at 2.08 Å and 1 Cd at 2.22 Å (Pb–F–Cd 136°)"}, "shortest_distances_of_other_pairs_Å": {"Pb–Cd": 3.99}, "lowest_mixture_of_other_formulas": [{"formula": "PbF4", "space_group": "I4_1/amd", "share_of_atoms": 0.625, "formation_energy_eV_per_atom": -2.059, "structure_is_from": "OQMD"}, {"formula": "CdF2", "space_group": "Fm-3m", "share_of_atoms": 0.375, "formation_energy_eV_per_atom": -2.495, "structure_is_from": "the Materials Project"}], "energy_above_that_mixture_meV_per_atom": -20}, "structure": {"cell": {"a": 5.277, "c": 10.286}, "sites": [["Pb", "2c", "1/3", "2/3", 0.25], ["Cd", "2b", 0, 0, 0], ["F", "12i", 0.0201, 0.3452, 0.1306]], "relaxed_in": "r²SCAN", "before_relaxation": {"source": "a calculated one from the Alexandria database", "space_group": "P-31c", "cell": {"a": 5.44, "c": 10.307}, "sites": [["Pb", "2c", "1/3", "2/3", 0.25], ["Cd", "2b", 0, 0, 0], ["F", "12i", 0.0262, 0.3468, 0.1296]]}}, "notes_on_the_results": {"notes": ["Through its 6 F, Pb shares corners with 6 Cd. Through its 6 F, Cd shares corners with 6 Pb.", "The PbF₄ in the mixture lies 20 meV per atom below a measured form, which is in space group I4/mmm (COD 1528583).", "Another structure of this formula, one from the Materials Project in space group R-3, lies 1 meV per atom below the crystal, which counts as a tie, and its volume is about 2% larger.", "No moments survive from a start with parallel spins.", "The band gap is direct, at Γ."]}, "run_times": {"relaxation_and_ground_state": ["The learned potential PET-MAD, first guess at the structure, which DFT may not use (16 atoms): 13 s on 4 vCPUs (AMD EPYC).", "r²SCAN single point, 3 runs (16 atoms): from 10 s (32 k-points) to 16 s (196 k-points) on 4 vCPUs (Intel Xeon), summing to 40 s.", "r²SCAN relaxation (16 atoms, 48 k-points, 5 steps): 16 s on 4 vCPUs (Intel Xeon).", "r²SCAN single point with band energies, 2 runs (16 atoms, 48 k-points): 12 s (bands at 35 k-points) and 16 s (bands at 27 k-points) on 4 vCPUs (Intel Xeon).", "r²SCAN+SOC single point with band energies (16 atoms, 32 k-points, bands at 9 k-points): 14 s on 16 vCPUs (Intel Xeon).", "Together these used 10 vCPU-minutes."]}}